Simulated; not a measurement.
{"formula": "Au14GaGe", "space_group": "Amm2", "property": "Bader charges", "method": {"name": "r²SCAN, with Bader's analysis of the density", "program": "our DFT code", "known_error": "In our tests on over 100 crystals, our DFT code's and VASP's mean charges of an element differed by 0.01 e in the median, and by about 0.3 e at most, in perchlorates, where our DFT code's match a calculation with all the electrons."}, "notes": ["Sites are numbered by element in the order of the structure's list, and are given only where an element's atoms differ by 0.05 e or more.", "A Bader charge is not an oxidation state: in a salt it's usually smaller, and in an alloy it also counts how the atoms share the space.", "Our own script averages the atoms' charges, and gives any maximum of the density on a bond between two like atoms of a non-metal or metalloid to those atoms.", "Electrons between the atoms, as in an electride, count as an atom's unless the density has a maximum there.", "The values leave out spin–orbit coupling."], "structure": {"cell": {"a": 9.463, "b": 5.885, "c": 10.051}, "sites": [["Au", "2a", 0, 0, 0.0007], ["Au", "2a", 0, 0, 0.5], ["Au", "4c", 0.2469, 0, 0.6683], ["Au", "4c", 0.2523, 0, 0.1669], ["Au", "4d", 0, 0.2482, 0.2522], ["Au", "4e", 0.5, 0.2486, 0.7434], ["Au", "8f", 0.2579, 0.2488, 0.9194], ["Ga", "2b", 0.5, 0, 0.9966], ["Ge", "2b", 0.5, 0, 0.4968]], "relaxed_in": "r²SCAN", "starting_structure": "a calculated one from the Alexandria database"}, "values": {"mean_charges_e": {"Au": -0.08, "Ga": 0.65, "Ge": 0.41}, "charges_of_unlike_sites_e": {"Au1": -0.01, "Au2": -0.02, "Au3": -0.03, "Au4": -0.05, "Au5": -0.02, "Au6": -0.19, "Au7": -0.11}, "mean_basin_volumes_Å3": {"Au": 18.0, "Ga": 13.2, "Ge": 15.2}}, "ground_state": {"method": "r²SCAN", "program": "our DFT code", "energy_above_hull_meV_per_atom": 58, "magnetic_order": "none"}, "run_times": {"this_property": ["Our DFT code, r²SCAN single point with Bader charges (16 atoms, 864 k-points): 90 s on 16 vCPUs (Intel Xeon)."]}}